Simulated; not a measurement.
{"formula": "BiSbTe3", "space_group": "P2/m", "property": "a dopant's or impurity's charge states, levels and formation energy", "of": {"defect": "Pt on Bi's site"}, "series": ["Guests on Bi's site in BiSbTe3 (P2/m)", "Pt on Bi's site in different crystals"], "results": {"r²SCAN+rVV10": {"method": {"name": "r²SCAN+rVV10 supercell at one k-point, searched from several starting structures in PBEsol, corrected for its size, and set against HSE06's band edges, with the energies of the states that are stable or nearly so from a larger supercell of 100 atoms at four k-points", "program": "VASP 6.6.1 for the supercells and the alignment of the band edges, and our DFT code for the host's permittivities, gap in HSE06 and competing phases, with our own scripts for the search, the relaxations and the size correction", "known_error": "As it's run here, against 33 measured levels of 4d and 5d metals on a site (21 in Si or Ge), this method was 0.18 eV off on average, or 14% of the gap (35% at worst), and mostly too high, where guessing mid-gap is 26% off. Any that it didn't find in the gap (5) count as at its edge. That passed our mark. For impurities of all sorts it missed our pass mark in Ge, since it lacked over a fifth of the levels and it often mistook the change from one guest to another: 29 levels were 24% of the gap off on average, and mostly too high. The tests of the method as it's run here weren't blind: the calculation, and our rules for which values count, were refined after results on those cases had been seen, though nothing was fitted to them. Formation energies were checked only for 8 interstitial 3d metals in Si, and were 0.43 eV (16%) from measured ones on average, and mostly too low.", "formation_energies": "They are VASP's, all raised by 0.03 eV, which is our DFT code's difference from it on single points at a charge of +1, each with its own elements. That is because VASP's PAW files here are lighter."}, "values": {"host_band_gap_in_HSE06_eV": 0.6, "stable_charges": [1, 0, -1], "transition_levels": [{"charges": "+1/0", "above_valence_band_eV": 0.36, "below_conduction_band_eV": 0.24}, {"charges": "0/-1", "above_valence_band_eV": 0.44, "below_conduction_band_eV": 0.17}], "formation_energy_with_fermi_level_at_valence_band_top_eV": {"+1": 1.04, "0": 1.4, "-1": 1.84}, "formation_energy_with_fermi_level_in_mid_gap_eV": 1.34, "growth_for_these_energies": {"favours_the_defect": "most", "chemical_potentials_from_elements_at_0_K_eV": {"Pt": -1.14, "Bi": -0.57}, "in_equilibrium_with": ["solid Sb₂Te₃ from the Materials Project", "solid Bi₂Te₃ from the Materials Project", "solid PtTe₂ from the Materials Project", "solid PtSb₂ from the Materials Project"]}, "unpaired_electrons": {"+1": 0, "0": 1, "-1": 0}}, "bader_charges": {"method": "Bader's partition of r²SCAN+rVV10's density in our DFT code, on VASP's structures and spins, in units of e. They are usually much smaller than formal charges.", "by_the_cell's_charge": {"+1": {"guest": -0.27, "atom_that_it_replaces": 0.77, "nearest_neighbours": [{"element": "Te", "count": 6, "mean_charge": -0.25, "in_the_perfect_crystal": -0.5}]}, "0": {"guest": -0.27, "atom_that_it_replaces": 0.77, "nearest_neighbours": [{"element": "Te", "count": 6, "mean_charge": -0.3, "in_the_perfect_crystal": -0.5}]}, "−1": {"guest": -0.32, "atom_that_it_replaces": 0.77, "nearest_neighbours": [{"element": "Te", "count": 6, "mean_charge": -0.32, "in_the_perfect_crystal": -0.5}]}}}, "second_code": {"method": "Our DFT code repeated the stable states in r²SCAN+rVV10 as single points on VASP's structures and spins, with its own PAW files and its own energies of the elements. It then searched each for a lower electronic state, with the spin free and the atoms held. The structures, the band edges, any change in a larger supercell and any hydrogen-like estimate are taken from the first calculation, so those aren't checked.", "levels_above_valence_band": {"(+1/0)": {"VASP_eV": 0.36, "dft_eV": 0.37, "difference_as_percent_of_the_gap": 1.2}, "(0/−1)": {"VASP_eV": 0.44, "dft_eV": 0.44, "difference_as_percent_of_the_gap": 0.3}}, "formation_energy_from_the_elements_in_mid_gap": {"VASP_eV": 0.74, "dft_eV": 0.77, "difference_as_percent": 4.2}, "search_by_charge": {"+1": "It found no state more than 0.05 eV lower.", "0": "It found no state more than 0.05 eV lower.", "−1": "It found no state more than 0.05 eV lower."}}, "g0w0": {"method": "Our DFT code ran G₀W₀ from r²SCAN, without spin–orbit coupling, on the host's own cell, with a k-mesh of 4×2×2, and on the defect's closed shells, with the supercell's 50 sites and one k-point. A closed shell's quasiparticle gives the level with the atoms held, and our own code corrects that for the cell's size, taking its charge as a point. VASP's energy of the relaxation that follows is added where an electron leaves, and subtracted where one arrives. A level that takes several electrons at once is the mean of its steps. These levels weren't converged in the cell's size or checked against measurements, and a d or f level can depend strongly on the functional from which G₀W₀ starts.", "host's_gap_eV": 0.57, "levels": {"(+1/0)": {"r²SCAN+rVV10's_level_as_percent_of_HSE06's_gap": 60, "G₀W₀'s_level_above_its_valence_band_eV": 0.34, "as_percent_of_its_gap": 59, "steps": [{"from_charge": 1, "to_charge": 0, "G₀W₀'s_level_with_the_atoms_held_eV": 0.47, "r²SCAN+rVV10's_relaxation_energy_eV": 0.17, "change_in_a_larger_supercell_eV": 0.03}]}, "(0/−1)": {"r²SCAN+rVV10's_level_as_percent_of_HSE06's_gap": 73, "G₀W₀'s_level_above_its_valence_band_eV": 0.38, "as_percent_of_its_gap": 67, "steps": [{"from_charge": -1, "to_charge": 0, "G₀W₀'s_level_with_the_atoms_held_eV": 0.19, "change_in_a_larger_supercell_eV": 0.07}]}}}}, "HSE06": {"method": {"name": "HSE06 supercell at one k-point, with the atoms relaxed from where r²SCAN+rVV10 left them after a search in PBEsol, and corrected for its size, with r²SCAN+rVV10's changes of energy in a larger supercell of 100 atoms at four k-points", "program": "Our DFT code, after the semilocal runs in VASP 6.6.1, with our own scripts for the search, the relaxations and the size correction", "known_error": "As it's run here, against 33 measured levels of 4d and 5d metals on a site (21 in Si or Ge), this method was 0.12 eV off on average, or 10% of the gap (32% at worst), and mostly too high, where guessing mid-gap is 26% off. Any that it didn't find in the gap (6) count as at its edge. That passed our mark. For impurities of all sorts it missed our pass mark in Ge, since it lacked over a fifth of the levels and it often mistook the change from one guest to another: 30 levels were 24% of the gap off on average, and mostly too high. The tests of the method as it's run here weren't blind: the calculation, and our rules for which values count, were refined after results on those cases had been seen, though nothing was fitted to them."}, "values": {"host_band_gap_eV": 0.63, "stable_charges": [1, -1], "further_charges_may_be_stable": true, "transition_levels": [{"charges": "+1/-1", "above_valence_band_eV": 0.37, "below_conduction_band_eV": 0.27}]}}, "DD-RSH-CAM": {"method": {"name": "DD-RSH-CAM supercell at one k-point, with the atoms relaxed from where r²SCAN+rVV10 left them after a search in PBEsol, and corrected for its size, with r²SCAN+rVV10's changes of energy in a larger supercell of 100 atoms at four k-points", "program": "Our DFT code, after the semilocal runs in VASP 6.6.1, with our own scripts for the search, the relaxations and the size correction", "known_error": "As it's run here, against 31 measured levels of 4d and 5d metals on a site (21 in Si or Ge), this method was 0.17 eV off on average, or 13% of the gap (32% at worst), and mostly too high, where guessing mid-gap is 25% off. Any that it didn't find in the gap (6) count as at its edge. That passed our mark. It gave no value for 2 more. For impurities of all sorts it missed our pass mark in Ge, since it lacked over a fifth of the levels and it often mistook the change from one guest to another: 30 levels were 23% of the gap off on average, and mostly too high. The tests of the method as it's run here weren't blind: the calculation, and our rules for which values count, were refined after results on those cases had been seen, though nothing was fitted to them."}, "values": {"host_band_gap_eV": 0.47, "stable_charges": [1, 0, -1], "transition_levels": [{"charges": "+1/0", "above_valence_band_eV": 0.21}, {"charges": "0/-1", "above_valence_band_eV": 0.22, "below_conduction_band_eV": 0.25}]}}}, "formation_energy_from_the_elements_in_mid_gap": {"about": "The guest comes from its element at 0 K, and any atom that it replaces returns to its own, so no compound limits their chemical potentials. The Fermi level is in the middle of HSE06's gap, and each method has its own lowest charge there. The elements have r²SCAN's structures and magnetic orders in each method, but for weak moments and moves worth under 0.05 eV, and any change that r²SCAN found in a larger supercell is added in each. Unless it's noted otherwise, the r²SCAN and rev-vdW-DF2 values are VASP's, shifted by our DFT code's difference from it on single points in r²SCAN. The HSE06 value comes from the same code and supercells as its levels, with no dispersion forces. The rev-vdW-DF2 value comes from single points in VASP on r²SCAN's structures and spins, at each charge within 0.5 eV of the lowest in r²SCAN. HSE06's and rev-vdW-DF2's formation energies haven't been checked against measurements. HSE06's value rests on elemental Pt, and a hybrid is poorly suited to a metal with partly filled d bands.", "r²SCAN+rVV10": {"program": "VASP, shifted towards our DFT code", "charge": 1, "energy_eV": 0.77}, "HSE06": {"program": "our DFT code", "charge": 1, "energy_eV": 0.39, "by_charge_with_fermi_level_at_valence_band_top_eV": {"+1": 0.07, "−1": 0.8}}, "rev-vdW-DF2": {"program": "VASP, shifted towards our DFT code", "charge": 1, "energy_eV": 0.71}, "agreement": {"on_the_sign": "they agree", "spread_eV": 0.38, "spread_as_percent_of_the_mean_size": 61}}, "explaining_quantities": {"about": "These are for the first supercell, and the charges that came out stable, except those whose energy is only an estimate. Each functional relaxes from the last one's structure, and stops once it's predicted to gain under 8 meV more (16 in r²SCAN, after its first step), so distances may be a few hundredths of an Å off its own minimum, or still the last one's. One k-point can split bonds that should be equal, by as much as 6% for a soft centre in a narrow gap, and so a splitting of that size doesn't show a real distortion. A guest's move off its site may be false too. Orbitals are Kohn–Sham ones at the supercell's one k-point, which misses the band edges, and count from that functional's own valence-band top with no correction for the cell's charge, so they aren't transition levels. The nearest atoms needn't all be bonded.", "host_band_edges_on_r²SCAN+rVV10's_structure_with_the_mean_potentials_aligned": {"r²SCAN+rVV10": {"valence_band_top_eV": 0.0, "conduction_band_bottom_eV": 0.44}, "HSE06": {"valence_band_top_eV": -0.16, "conduction_band_bottom_eV": 0.44}}, "host_static_permittivity_in_r²SCAN_principal_values": [27.1, 157.0, 159.9], "r²SCAN+rVV10": {"moments_and_shares": "within VASP's atomic spheres", "nearest_atoms_of_the_replaced_atom_Å": {"Te": [3.05, 3.06, 3.09, 3.22, 3.22, 3.24]}, "by_charge": {"+1": {"nearest_atoms_Å": {"Te": [2.74, 2.74, 2.75, 2.77, 2.77, 2.79]}, "guest_off_its_site_Å": 0.31, "largest_move_of_a_host_atom_Å": 0.53, "the_cell's_moment_μB": 0, "highest_filled_orbital": {"percent_on_the_guest": 3}, "lowest_empty_orbital": {"eV": 0.3, "percent_on_the_guest": 28}}, "0": {"nearest_atoms_Å": {"Te": [2.72, 2.73, 2.75, 2.76, 2.86, 2.96]}, "guest_off_its_site_Å": 0.27, "largest_move_of_a_host_atom_Å": 0.51, "the_cell's_moment_μB": 1, "moment_on_the_guest_μB": 0.27, "highest_filled_orbital": {"eV": 0.04, "percent_on_the_guest": 28}, "lowest_empty_orbital": {"eV": 0.34, "percent_on_the_guest": 31}}, "-1": {"nearest_atoms_Å": {"Te": [2.69, 2.7, 2.73, 2.74, 2.97, 3.17]}, "guest_off_its_site_Å": 0.21, "largest_move_of_a_host_atom_Å": 0.52, "the_cell's_moment_μB": 0, "lowest_empty_orbital": {"eV": 0.72, "percent_on_the_guest": 8}}}}, "HSE06": {"moments_and_shares": "Hirshfeld's and Voronoi's, in our DFT code", "nearest_atoms_of_the_replaced_atom_Å": {"Te": [3.04, 3.06, 3.08, 3.21, 3.21, 3.23]}, "by_charge": {"+1": {"nearest_atoms_Å": {"Te": [2.7, 2.7, 2.71, 2.73, 2.73, 2.75]}, "guest_off_its_site_Å": 0.33, "largest_move_of_a_host_atom_Å": 0.57, "the_cell's_moment_μB": 0, "highest_filled_orbital": {"eV": -0.21, "percent_on_the_guest": 2}, "lowest_empty_orbital": {"eV": 0.68, "percent_on_the_guest": 14}}, "-1": {"nearest_atoms_Å": {"Te": [2.65, 2.66, 2.68, 2.68, 3.22, 3.27]}, "guest_off_its_site_Å": 0.22, "largest_move_of_a_host_atom_Å": 0.54, "the_cell's_moment_μB": 0, "highest_filled_orbital": {"eV": -0.04, "percent_on_the_guest": 12}, "lowest_empty_orbital": {"eV": 1.0, "percent_on_the_guest": 1}}}}, "DD-RSH-CAM": {"moments_and_shares": "Hirshfeld's and Voronoi's, in our DFT code", "nearest_atoms_of_the_replaced_atom_Å": {"Te": [3.05, 3.06, 3.09, 3.22, 3.22, 3.24]}, "by_charge": {"+1": {"nearest_atoms_Å": {"Te": [2.71, 2.71, 2.72, 2.74, 2.75, 2.77]}, "guest_off_its_site_Å": 0.34, "largest_move_of_a_host_atom_Å": 0.58, "the_cell's_moment_μB": 0, "highest_filled_orbital": {"eV": -0.25, "percent_on_the_guest": 1}, "lowest_empty_orbital": {"eV": 0.45, "percent_on_the_guest": 14}}, "0": {"nearest_atoms_Å": {"Te": [2.68, 2.7, 2.72, 2.73, 2.86, 2.99]}, "guest_off_its_site_Å": 0.28, "largest_move_of_a_host_atom_Å": 0.55, "the_cell's_moment_μB": 1, "moment_on_the_guest_μB": 0.29, "highest_filled_orbital": {"eV": -0.08, "percent_on_the_guest": 11}, "lowest_empty_orbital": {"eV": 0.44, "percent_on_the_guest": 18}}, "-1": {"nearest_atoms_Å": {"Te": [2.65, 2.67, 2.69, 2.7, 3.19, 3.24]}, "guest_off_its_site_Å": 0.22, "largest_move_of_a_host_atom_Å": 0.56, "the_cell's_moment_μB": 0, "highest_filled_orbital": {"eV": -0.08, "percent_on_the_guest": 10}, "lowest_empty_orbital": {"eV": 0.81, "percent_on_the_guest": 1}}}}}, "structure": {"host": {"relaxed_in": "r²SCAN+rVV10", "relaxed_by": "our DFT code", "cell": {"a": 7.526, "b": 4.339, "c": 10.692, "beta": 103.61}, "sites": [["Bi", "2m", 0.3967, 0, 0.1951], ["Sb", "2n", 0.1013, 0.5, 0.8084], ["Te", "1a", 0, 0, 0], ["Te", "1e", 0.5, 0.5, 0], ["Te", "2m", 0.2064, 0, 0.646], ["Te", "2n", 0.2771, 0.5, 0.3604]], "starting_structure": "an ordered model of a disordered alloy, made by putting other elements into a structure from the Materials Project or the Crystallography Open Database and relaxing it with the learned potential PET-OMat"}, "defect_in_r²SCAN+rVV10": {"supercell_vectors_Å": [[-7.526, 8.678, 0.004], [5.016, 4.339, 10.388], [2.51, 8.678, -10.393]], "the_16_nearest_atoms_from_the_guest_by_charge_Å": {"+1": [["Te", 2.18, 0.0, 1.65], ["Te", -1.1, -1.83, 1.71], ["Te", -1.09, 1.86, 1.71], ["Te", 1.16, -1.96, -1.58], ["Te", 1.13, 1.98, -1.58], ["Te", -2.29, 0.02, -1.61], ["Sb", -3.74, -2.12, 0.24], ["Sb", -3.71, 2.16, 0.24], ["Bi", 0.03, -4.31, 0.3], ["Sb", 3.75, -2.18, 0.25], ["Sb", 3.75, 2.2, 0.25], ["Bi", 0.0, 4.36, 0.28], ["Sb", -1.26, -2.17, -3.71], ["Sb", -1.27, 2.19, -3.76], ["Bi", 2.54, 0.01, -3.78], ["Te", -4.9, 0.0, 1.96]], "0": [["Te", -1.13, -1.83, 1.66], ["Te", -1.13, 1.85, 1.66], ["Te", 1.1, -1.95, -1.6], ["Te", 1.09, 1.96, -1.61], ["Te", 2.29, -0.01, 1.7], ["Te", -2.41, 0.01, -1.72], ["Sb", 3.72, -2.15, 0.24], ["Sb", -3.75, -2.11, 0.18], ["Bi", 0.01, -4.3, 0.26], ["Sb", 3.72, 2.17, 0.24], ["Sb", -3.74, 2.16, 0.17], ["Bi", -0.05, 4.34, 0.22], ["Sb", -1.3, -2.17, -3.76], ["Bi", 2.49, 0.0, -3.81], ["Sb", -1.31, 2.2, -3.77], ["Te", -4.94, 0.0, 1.9]], "-1": [["Te", -1.2, -1.83, 1.56], ["Te", -1.2, 1.84, 1.57], ["Te", 1.0, -1.93, -1.65], ["Te", 1.0, 1.93, -1.67], ["Te", 2.4, -0.02, 1.75], ["Te", -2.55, -0.01, -1.87], ["Sb", 3.66, -2.11, 0.19], ["Sb", 3.66, 2.14, 0.19], ["Bi", -0.07, -4.3, 0.15], ["Bi", -0.13, 4.32, 0.13], ["Sb", -3.8, -2.12, 0.07], ["Sb", -3.81, 2.15, 0.06], ["Bi", 2.4, -0.01, -3.89], ["Sb", -1.38, 2.2, -3.82], ["Sb", -1.38, -2.18, -3.84], ["Te", 4.91, 0.0, -1.84]]}}}, "notes": {"on all the methods": ["Charges from +3 to −1 were calculated, in a supercell of 50 atoms whose images lie 11.5 Å apart. There, at one mean-value k-point, away from Γ, VASP relaxed 56 defect structures with PBEsol, and then, with r²SCAN+rVV10, the best at each charge that the defect held. A relaxation stops, often at its first step in the second functional, once it is predicted to gain under 4 meV more in the first or 8 meV in the second (16 after its first step), and that gain is counted. One that runs out of steps may have up to 50 meV left. The size correction (after Kumagai and Oba) uses a static permittivity of 27 to 160 by axis. Across a direct gap of only 0.47 eV that permittivity may be too large, and so the correction too small. It may also be unconverged. Of the structures in PBEsol, 20 began from random distortions, at charges of +1, 0 and −1. Where PBEsol left other forms near the best there, the lowest few were relaxed in r²SCAN+rVV10 too. Last, two in PBEsol began from the best structure of a nearby charge. That stage found no clearly lower state that is counted.", "Only the nearest neighbours are listed, so longer bonds may be left out.", "Every value leaves out spin–orbit coupling, which in r²SCAN+rVV10 narrows the host's gap by 0.35 eV (78%). It is strong in the 5d shell of Pt, so any level or spin that involves that shell is less sure.", "The host was relaxed with its symmetry kept. On a coarser k-mesh that both codes took, VASP's gap with the supercell's PAW files differs from our DFT code's in HSE06 by −0.069 eV (−11.4%), and in DD-RSH-CAM by −0.055 eV (−11.9%). The conduction-band bottom is set by our DFT code's gap, so depths below it from VASP's cells would change by as much against VASP's own.", "DD-RSH-CAM's share of exact exchange comes from the electronic permittivity in r²SCAN, and wasn't made self-consistent. Fitted to the screening in the random-phase approximation on r²SCAN's bands, its inverse range is 1.17 Å⁻¹.", "Spin–orbit coupling closes the host's gap in r²SCAN, or nearly does, and may invert its bands, so that gap's change may understate how far the edges move.", "The search can still miss a lower structure. In 91 settled defects of a random sample, twelve further random starting structures at each charge that they held lowered the least energy at some Fermi level by over 0.1 eV in 11, in r²SCAN's first supercell. The median of those falls was 0.4 eV (17% of the gap), and the largest 1.9 eV. Counting unstable charges too, 27 of 424 states fell by over 0.1 eV. This record's values include no such further random structures.", "To scale any error here, 0.1 eV is 17% of this crystal's gap in HSE06. The tests and other runs of ours that the methods' notes cite mostly used earlier builds of the programs."], "on r²SCAN+rVV10": ["Aligned by the mean electrostatic potential, HSE06's valence-band top lies 0.16 eV below r²SCAN+rVV10's, and its conduction-band bottom 0.01 eV above r²SCAN+rVV10's, whose gap is 0.44 eV with the supercell's settings. Unless it is said below, a deep level stays put while those edges move, so its depth changes by that edge's shift.", "With r²SCAN+rVV10, VASP also relaxed the states that are stable or nearly so in a larger supercell, of 100 atoms whose images lie 15.1 Å apart, and corrected them likewise. That changed their energies by +0.09 eV at +1, +0.12 eV at 0 and +0.19 eV at −1. In that cell they and the perfect crystal were last relaxed with four k-points in place of one, which by itself changed their energies by up to 0.03 eV. The results include those changes, while the structures and the relaxation that follows a capture are the first cell's. Any other charge takes the change of the nearest one that was repeated. Counting from the valence-band top, the first cell alone gave (+1/0) at 0.33 eV; (0/−1) at 0.36 eV.", "At a charge of +1, it has 6 Te at 2.74 to 2.79 Å, where Bi had 6 Te at 3.06 to 3.23 Å, and lies 0.3 Å off the site. At a charge of 0, with one unpaired electron and 56% of the atoms' spin on one Pt and one Te, it has 6 Te at 2.72 to 2.96 Å, where Bi had 6 Te at 3.06 to 3.23 Å, and lies 0.3 Å off the site. At a charge of −1, it has 6 Te at 2.69 to 3.17 Å, where Bi had 6 Te at 3.06 to 3.23 Å.", "These energies put the crystal 2 meV per atom above its competing phases of other formulas, which is within the functional's error, so it is taken as level with them, which narrows the chemical potentials' range or fixes them.", "At a charge of 0 the defect can capture a hole from the valence-band top, which frees 0.36 eV. The atoms then move, by 3.6 amu^½ Å in mass-weighted distance, and give 0.17 eV to phonons. Of that relaxation, 0.03 eV is the correction for the cell's size, mostly for the ions' polarisation beyond it. The motion and its forces are only those within the cell. By the forces that set off that motion, the phonons' mean energy is 10 meV. Any error in HSE06's gap passes into these energies. This isn't the light of a transition within Pt's own d or f shells, which wasn't calculated. In our tests of an earlier version of this method in GaN, emission peaks were 0.15 to 0.9 eV too low, or 4 to 26% of its gap. In r²SCAN+rVV10 a larger supercell with four k-points makes the relaxation energy 35% higher. Neither cell's value is known to be right. This capture's own is the first cell's, so it and the distance, Huang–Rhys factor, barrier and emission that go with it can't be trusted. The zero-phonon line doesn't depend on it.", "Where Pt has a partly filled d or f shell, its levels are less sure, since r²SCAN misplaces such a shell.", "The charge 0 is stable by only 0.04 eV, which is within this method's error, so it may not be stable at all.", "The chemical potentials rest on energies at 0 K in r²SCAN+rVV10, by our DFT code, of the elements, the host and any competing phases, each relaxed within its symmetry and searched for lower magnetic states in small cells. Those phases were picked from lists of known and predicted crystals by earlier calculations and learned potentials' estimates, so one may have been missed. Unmeasured cells that seem to be only the host with a little of the guest weren't counted."], "on HSE06": ["Our DFT code then relaxed the perfect cell and three of the defect's structures in HSE06, on the same lattice but without dispersion forces. The perfect cell's atoms moved by up to 0.05 Å, which gained 0.05 eV, and the defect's structures were given the same moves beforehand. The valence-band top and the gap of 0.63 eV are HSE06's by our DFT code for the crystal's own cell, whose atoms were relaxed likewise, but on a k-mesh and with its symmetry kept. That widened the gap by 0.03 eV.", "At each structure's end our DFT code searched for a lower electronic state, with the net spin free. The atoms were held in that search, so it can miss a state that is lower only once they have moved. For the states that count it found none more than 0.03 eV lower.", "With r²SCAN+rVV10, VASP also relaxed the states that are stable or nearly so in a larger supercell, of 100 atoms whose images lie 15.1 Å apart, and corrected them likewise. That changed their energies by +0.09 eV at +1, +0.12 eV at 0 and +0.19 eV at −1. In that cell they and the perfect crystal were last relaxed with four k-points in place of one, which by itself changed their energies by up to 0.03 eV. HSE06 wasn't run in that cell, and its energies at those charges are given the same changes. Any other charge takes the change of the nearest one that was repeated.", "As the Fermi level rises through the gap, the defect's charge goes from +1 to −1. (+1/−1) lies 0.37 eV above the valence-band top and 0.27 eV below the conduction-band bottom. It takes more than one electron at once, but there the charge 0 lies 0.03 eV higher, so near that a negative U isn't shown.", "Counting from the valence-band top, the study from r²SCAN+rVV10's energies, in HSE06's gap of 0.60 eV on r²SCAN's structure, has (+1/0) at 0.36 eV; (0/−1) at 0.44 eV.", "At a charge of +1, it has 6 Te at 2.70 to 2.75 Å, where Bi had 6 Te at 3.06 to 3.22 Å, and lies 0.3 Å off the site. At a charge of −1, it has 5 Te at 2.65 to 3.22 Å, where Bi had 6 Te at 3.06 to 3.22 Å (of which 1 Te is now 3.27 Å away).", "The defect's own relaxation in HSE06 gained 0.04 eV at +1, 0.03 eV at 0 and 0.10 eV at −1.", "The following capture's numbers are only for information, and aren't settled, since one of its two states isn't counted as stable. At a charge of −1 the defect can capture a hole from the valence-band top, which frees 0.34 eV. The atoms then move, by 6.9 amu^½ Å in mass-weighted distance, and give 0.23 eV to phonons, so the emission peaks at 0.11 eV. Of that relaxation, 0.03 eV is the correction for the cell's size, mostly for the ions' polarisation beyond it. The motion and its forces are only those within the cell. By the forces that set off that motion, the phonons' mean energy is 7 meV, and so the Huang–Rhys factor is 34. That makes the band 0.09 eV wide at half its height in the cold, and 0.26 eV at 300 K. The two states' parabolas cross 0.01 eV up, which is the classical barrier to capture without light. Any error in HSE06's gap passes into these energies. This capture is at the level (0/−1), 0.34 eV above the valence-band top and 0.30 eV below the conduction-band bottom. That isn't among the levels above, since the state at a charge of 0 misses being stable by 0.03 eV where it comes nearest. In that state, with one unpaired electron and 51% of the atoms' spin on one Pt and one Te, it has 6 Te at 2.68 to 2.97 Å, where Bi had 6 Te at 3.06 to 3.22 Å, and lies 0.3 Å off the site.", "Where Pt has a partly filled d or f shell, its levels are less sure, since its starting structures and spins come from semilocal functionals, and a hybrid too can misplace such a shell."], "on DD-RSH-CAM": ["Our DFT code then relaxed the perfect cell and three of the defect's structures in DD-RSH-CAM, on the same lattice but without dispersion forces. The perfect cell's atoms moved by up to 0.02 Å, which gained 0.00 eV, and the defect's structures were given the same moves beforehand. The valence-band top and the gap of 0.47 eV are DD-RSH-CAM's by our DFT code for the crystal's own cell, whose atoms were relaxed likewise, but on a k-mesh and with its symmetry kept. That widened the gap by 0.01 eV. DD-RSH-CAM's share of exact exchange falls from 100% at short range to 3% at long range, which is the inverse of the crystal's electronic permittivity, and is half way between at 0.4 Å.", "At each structure's end our DFT code searched for a lower electronic state, with the net spin free. The atoms were held in that search, so it can miss a state that is lower only once they have moved. For the states that count it found none more than 0.03 eV lower.", "With r²SCAN+rVV10, VASP also relaxed the states that are stable or nearly so in a larger supercell, of 100 atoms whose images lie 15.1 Å apart, and corrected them likewise. That changed their energies by +0.09 eV at +1, +0.12 eV at 0 and +0.19 eV at −1. In that cell they and the perfect crystal were last relaxed with four k-points in place of one, which by itself changed their energies by up to 0.03 eV. DD-RSH-CAM wasn't run in that cell, and its energies at those charges are given the same changes. Any other charge takes the change of the nearest one that was repeated.", "As the Fermi level rises through the gap, the defect's charge goes from +1 to 0, then −1. (+1/0) lies 0.21 eV above the valence-band top and 0.26 eV below the conduction-band bottom. (0/−1) lies 0.22 eV above the valence-band top and 0.25 eV below the conduction-band bottom.", "Counting from the valence-band top, the study from r²SCAN+rVV10's energies, in HSE06's gap of 0.6 eV, has (+1/0) at 0.36 eV; (0/−1) at 0.44 eV. That puts (+1/0) 0.24 eV and (0/−1) 0.17 eV below HSE06's conduction-band bottom.", "At a charge of +1, it has 6 Te at 2.71 to 2.77 Å, where Bi had 6 Te at 3.06 to 3.23 Å, and lies 0.3 Å off the site. At a charge of 0, with one unpaired electron and 50% of the atoms' spin on one Pt and one Te, it has 6 Te at 2.68 to 2.99 Å, where Bi had 6 Te at 3.06 to 3.23 Å, and lies 0.3 Å off the site. At a charge of −1, it has 6 Te at 2.65 to 3.24 Å, where Bi had 6 Te at 3.06 to 3.23 Å.", "The defect's own relaxation in DD-RSH-CAM gained 0.03 eV at +1, 0.02 eV at 0 and 0.07 eV at −1.", "At a charge of 0 the defect can capture an electron from the conduction-band bottom, which frees 0.25 eV. The atoms then move, by 5.8 amu^½ Å in mass-weighted distance, and give 0.23 eV to phonons, so the emission peaks at 0.03 eV. Of that relaxation, 0.03 eV is the correction for the cell's size, mostly for the ions' polarisation beyond it. The motion and its forces are only those within the cell. The two states' parabolas cross 0.00 eV up, which is the classical barrier to capture without light. Any error in DD-RSH-CAM's gap passes into these energies. With the atoms held, the captured electron's level lies near its band as the supercell's own run has that, which needn't be at the edge from which these energies count. So it may be mixed with that band's states, which would weaken the forces, and the phonons' energy, the Huang–Rhys factor and any emission's width aren't settled. This isn't the light of a transition within Pt's own d or f shells, which wasn't calculated. By these energies so much of what the capture frees goes to phonons that it would hardly give light, so its peak is only for information. This hybrid's light, as it's calculated here, wasn't checked against measurement.", "Where Pt has a partly filled d or f shell, its levels are less sure, since its starting structures and spins come from semilocal functionals, and a hybrid too can misplace such a shell.", "The charge 0 is stable by only 0.01 eV, which is within this method's error, so it may not be stable at all."]}, "run_times": ["HSE06 single point, with a search for lower states, in our DFT code, 2 runs (50 atoms): 821 to 1,020 s each on 8 vCPUs (Intel Xeon).", "HSE06 relaxation, with a search for lower states, in our DFT code, 4 runs (50 atoms): 300 to 801 s each on 8 vCPUs (AMD EPYC, Intel Xeon).", "HSE06 band edges of the host in our DFT code, 2 runs (10 atoms): 20 to 21 s each on 16 vCPUs (Intel Xeon).", "HSE06 relaxation of the host's own cell in our DFT code (10 atoms): 47 s on 8 vCPUs (AMD EPYC).", "DD-RSH-CAM single point, with a search for lower states, in our DFT code, 2 runs (50 atoms): 195 to 683 s each on 8 vCPUs (Intel Xeon).", "DD-RSH-CAM relaxation, with a search for lower states, in our DFT code, 4 runs (50 atoms): 570 to 1,062 s each on 8 vCPUs (AMD EPYC, Intel Xeon).", "DD-RSH-CAM band edges of the host in our DFT code, 2 runs (10 atoms): 20 to 38 s each on 16 vCPUs (AMD EPYC, Intel Xeon).", "DD-RSH-CAM relaxation of the host's own cell in our DFT code (10 atoms): 58 s on 8 vCPUs (AMD EPYC).", "HSE06 single point of a reference in our DFT code, 2 runs (1 to 2 atoms): 9 to 69 s each on 8 vCPUs (AMD EPYC, Intel Xeon).", "r²SCAN+rVV10 single point, with a search for lower states, in our DFT code, 4 runs (50 atoms): 272 to 695 s each on 8 vCPUs (Intel Xeon).", "r²SCAN+rVV10 single point of a reference in our DFT code, 2 runs (1 to 2 atoms): 4 to 6 s each on 8 vCPUs (AMD EPYC).", "G₀W₀ of the host in our DFT code (10 atoms): 52 s on 16 vCPUs (Intel Xeon).", "G₀W₀ of a doped supercell in our DFT code, 2 runs (50 atoms): 148 to 176 s each on 16 vCPUs (Intel Xeon)."]}